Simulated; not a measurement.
{"formula": "Rb2Pd3Se4", "space_group": "Fddd", "property": "doping limits", "method": {"name": "r²SCAN+rVV10 supercells of the charged native defects, at one k-point, corrected for their size, and set against HSE06's band edges", "program": "VASP 6.6.1, with our DFT code for the band edges and the permittivity, and pydefect 0.10.1 for the correction", "known_error": "Where two crystals' limits differed by 0.75 eV or more, the one with the lower value had reached the higher measured carrier density in 26 of 26 p-type pairs, mostly against three oxides, and 36 of 47 n-type ones, and in wide gaps the limits can be too hopeful by 0.7 eV or more."}, "notes": ["The limits are from vacancies of Rb, Pd and Se; interstitial Rb, Pd and Se; the antisites Se on Rb, Se on Pd, Rb on Se, Pd on Se, Pd on Rb and Rb on Pd. Net charges are in brackets, with any spin. With its electrons paired, each is taken at its usual charges, or, if it has none, at growing charges of both signs, up to one that is too great for it, and beyond 4 only as far as its ions' full charges lead. Unpaired electrons are tried where one of those states has a level for them. A listed state needn't be the defect's stable one anywhere in the gap, and at a high charge may include carriers that the host traps beside it. The supercell has 54 atoms, and its images lie 11.0 Å apart. There, at one mean-value k-point, away from Γ, VASP relaxed 58 defect structures with PBEsol, and then, with r²SCAN+rVV10, each defect's best at each charge that it held. A relaxation stops, often at its first step in the second functional, once it is predicted to gain under 4 meV more in the first or 8 meV in the second, and that gain is counted. One that runs out of steps may have up to 50 meV left. The size correction (after Kumagai and Oba) uses a static permittivity of 8.7 to 10.7 by axis.", "A limit is the Fermi level at which the first of these native defects costs nothing, and says nothing of whether a dopant dissolves or is shallow."], "caution": "The crystal's structure or ground state is in some doubt; see the notes after the results.", "values": {"host_band_gap_eV": 1.63, "p_type_limit_above_valence_band_eV": -0.77, "n_type_limit_below_conduction_band_eV": -0.33, "growth_for_these_limits": "the best for each doping", "are_only_lower_bounds": true}, "structure": {"origin_choice": 2, "cell": {"a": 6.36, "b": 11.051, "c": 26.861}, "sites": [["Rb", "16g", 0.125, 0.125, 0.5502], ["Pd", "8a", 0.125, 0.125, 0.125], ["Pd", "16g", 0.125, 0.125, 0.3746], ["Se", "32h", 0.1217, 0.2914, 0.0637]], "relaxed_in": "r²SCAN+rVV10", "starting_structure": "a calculated one from the Materials Project"}, "ground_state": {"method": "r²SCAN+rVV10", "program": "our DFT code", "energy_above_hull_meV_per_atom": 0, "magnetic_order": "none"}, "notes_on_the_results": {"notes": ["Aligned by the mean electrostatic potential, HSE06's valence-band top lies 0.32 eV below r²SCAN+rVV10's, and its conduction-band bottom 0.27 eV above r²SCAN+rVV10's, whose gap is 1.04 eV with the supercell's settings. The chemical potentials are bounded by the crystal's competing phases, calculated in our DFT code with r²SCAN+rVV10 at 0 K. Any lower form of its own formula is ignored.", "p-type limit: −0.77 eV, counted from the valence-band top into the gap, and so inside the band. Only with the Fermi level there would interstitial Pd (2+) and Se on Rb (3+) cost nothing. This is in the growth that favours p-type doping most, with chemical potentials, counted from the elements at 0 K, of −2.17 eV for Rb, −0.77 eV for Pd and −0.16 eV for Se, in equilibrium with solid Rb₂Se₃ from the Materials Project.", "In that growth, with the Fermi level at the valence-band top, the formation energies, in the order in which the donors would pin it, are 1.53 eV for interstitial Pd (2+), 2.30 eV for Se on Rb (3+), 1.77 eV for Se on Rb (2+, spin 1/2), 1.16 eV for Se on Pd (+, spin 1/2), 1.39 eV for interstitial Pd (+, spin 1/2), 2.91 eV for Pd on Se (2+), 1.72 eV for Se on Rb (+), 2.18 eV for the Se vacancy (+, spin 1/2), 2.18 eV for Rb on Se (+), 2.23 eV for interstitial Rb (+), 2.55 eV for Pd on Rb (+) and 2.94 eV for Pd on Se (+, spin 1/2). Where a defect costs more at a greater charge, by these energies it never takes that charge with the Fermi level in the gap. Interstitial Pd (2+) has 4 Se at 2.52 Å.", "n-type limit: −0.33 eV, counted from the conduction-band bottom into the gap, and so inside the band. Only with the Fermi level there would the Rb vacancy (−) cost nothing. This is in the growth that favours n-type doping most, with chemical potentials, counted from the elements at 0 K, of −1.57 eV for Rb, 0.00 eV for Pd and −1.04 eV for Se, in equilibrium with elemental Pd and solid Rb₂PdSe₂ from the Materials Project.", "In that growth, with the Fermi level at the conduction-band bottom, the formation energies, in the order in which the acceptors would pin it, are 0.33 eV for the Rb vacancy (−), 0.77 eV for the Pd vacancy (2−), 3.29 eV for Se on Rb (3−), 1.16 eV for the Pd vacancy (−, spin 1/2), 2.36 eV for Se on Rb (2−, spin 1/2), 2.84 eV for interstitial Se (2−), 2.19 eV for Rb on Pd (−), 2.34 eV for Se on Rb (−) and 2.68 eV for interstitial Se (−, spin 1/2). Where a defect costs more at a greater charge, by these energies it never takes that charge with the Fermi level in the gap. Around the Rb vacancy (−), its 8 nearest Se (at first 3.56 to 3.71 Å away) move by under 0.05 Å on average, its 6 nearest Pd (at first 3.77 Å away) move by under 0.05 Å on average, and its 3 nearest Rb (at first 4.02 to 4.17 Å away) move about 0.25 Å inwards.", "The Se vacancy (2+), Se on Pd (2+), Rb on Se (3+), Rb on Se (2+), Pd on Se (4+) and Pd on Se (3+) are left out, since each doesn't hold that charge here, and takes electrons from the valence band or from distant atoms. The Se vacancy (2−), the Se vacancy (−), Se on Pd (2−), Se on Pd (−), Rb on Se (−), Pd on Se (2−) and Pd on Se (−) are left out, since each doesn't hold that charge here, and gives electrons to the conduction band or to distant atoms. Whether a defect holds a charge was tested only in PBEsol or r²SCAN, so a state that is left out might be held with the Fermi level between r²SCAN's band edge and HSE06's. Both limits lie beyond r²SCAN's own band edges, so such a state could pin the Fermi level sooner. A hole or an electron in a wide orbital that is made of a band's own states is taken to move with that band's edge from r²SCAN to HSE06. The formation energies above include that change, which is 0.32 eV for the Se vacancy (+, spin 1/2), 0.64 eV for interstitial Pd (2+), 0.32 eV for interstitial Pd (+, spin 1/2), 0.64 eV for Se on Rb (3+), 0.32 eV for Se on Rb (2+, spin 1/2), 0.32 eV for Se on Pd (+, spin 1/2), 0.64 eV for Pd on Rb (+), 0.54 eV for interstitial Se (2−), 0.27 eV for interstitial Se (−, spin 1/2), 1.08 eV for Se on Rb (3−) and 0.27 eV for Se on Rb (2−, spin 1/2). Far inside a band, a charge state that wasn't calculated can form first. So may one that the defect doesn't hold at the band's edge. Such a limit can therefore be too hopeful, by up to about 1 eV.", "A separate study of the Pd vacancy found a state at a charge of +2 that isn't counted here. In the same growth it would put the p-type limit at −0.51 eV, so the one that is given may be too hopeful.", "The remaining notes are on the crystal's structure and ground state.", "At its size, the gap in r²SCAN+rVV10 is typically 20 to 40% too narrow, by our tests, and can be under half the real one."]}, "run_times": {"this_property": ["Our DFT code, r²SCAN single point, 2 runs (18 atoms): 17 s (20 k-points) and 32 s (96 k-points) on 4 vCPUs (AMD EPYC).", "Our DFT code, r²SCAN single point with band energies, 3 runs (18 atoms, 20 k-points): from 12 s (bands at 34 k-points) to 15 s (bands at 43 k-points) on 16 vCPUs (AMD EPYC), summing to 40 s.", "Our DFT code, HSE06 single point with band energies (18 atoms, 50 k-points, bands at 4 k-points): 5.9 min on 32 vCPUs (AMD EPYC).", "Our DFT code, r²SCAN single point with band energies (18 atoms, 75 k-points, bands at 4 k-points): 14 s on 4 vCPUs (AMD EPYC).", "Our DFT code, r²SCAN DFPT Γ-point phonons, permittivity and Born charges with their ground state (18 atoms, 75 k-points, further k-points of its own for the field's response): 2.0 min on 16 vCPUs (AMD EPYC).", "pydefect, finite-size charge corrections, 80 runs: 1 to 3 s each on 4 vCPUs (AMD EPYC), summing to 2.7 min.", "Its runs, timed or not, include those on the perfect crystal, and any on an element, but not those behind its hull of competing phases."]}}